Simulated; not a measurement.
{"formula": "Cd2GeSiAs4", "space_group": "I-4", "property": "doping limits", "method": {"name": "r²SCAN+rVV10 supercells of the charged native defects, at one k-point, corrected for their size, and set against HSE06's band edges", "program": "VASP 6.6.1, with our DFT code for the band edges and the permittivity, and pydefect 0.10.1 for the correction", "known_error": "Where two crystals' limits differed by 0.75 eV or more, the one with the lower value had reached the higher measured carrier density in 26 of 26 p-type pairs, mostly against three oxides, and 36 of 47 n-type ones, and in wide gaps the limits can be too hopeful by 0.7 eV or more."}, "notes": ["A limit is the Fermi level at which the first of these native defects costs nothing, and says nothing of whether a dopant dissolves or is shallow."], "caution": "The crystal's structure or ground state is in some doubt; see the notes after the results.", "structure": {"cell": {"a": 5.927, "c": 11.061}, "sites": [["Cd", "2a", 0, 0, 0], ["Cd", "2c", 0, 0.5, 0.25], ["Ge", "2b", 0, 0, 0.5], ["Si", "2d", 0, 0.5, 0.75], ["As", "8g", 0.2158, 0.2557, 0.6278]], "relaxed_in": "r²SCAN+rVV10", "starting_structure": "a calculated one from the Open Quantum Materials Database"}, "values": {"host_band_gap_eV": 1.01, "p_type_limit_above_valence_band_eV": -0.24, "n_type_limit_below_conduction_band_eV": -0.16, "growth_for_these_limits": "the best for each doping"}, "ground_state": {"method": "r²SCAN+rVV10", "program": "our DFT code", "energy_above_hull_meV_per_atom": 0, "magnetic_order": "none"}, "notes_on_the_results": {"notes": ["The limits are from vacancies of Cd, Ge, Si and As; the vacancy of a whole SiAs₄ ion; interstitial Cd, Ge, Si and As; the antisites As on Cd, As on Si, As on Ge, Cd on As, Si on Cd, Ge on Cd, Cd on Si, Cd on Ge, Si on As, Ge on As and Ge on Si. Net charges are in brackets, with any spin. With its electrons paired, each is taken at its usual charges, or, if it has none, at growing charges of both signs, up to one that is too great for it, and beyond 4 only as far as its ions' full charges lead. Unpaired electrons are tried where one of those states has a level for them. A listed state needn't be the defect's stable one anywhere in the gap, and at a high charge may include carriers that the host traps beside it. No molecular ion was calculated as an interstitial. The supercell has 48 atoms, and its images lie 10.9 Å apart. There, at one mean-value k-point, away from Γ, VASP relaxed 88 defect structures with PBEsol, and then, with r²SCAN+rVV10, each defect's best at each charge that it held. A relaxation stops, often at its first step in the second functional, once it is predicted to gain under 4 meV more in the first or 8 meV in the second, and that gain is counted. One that runs out of steps may have up to 50 meV left. The size correction (after Kumagai and Oba) uses a static permittivity of 14.9 to 15.0 by axis.", "Aligned by the mean electrostatic potential, HSE06's valence-band top lies 0.16 eV below r²SCAN+rVV10's, and its conduction-band bottom 0.20 eV above r²SCAN+rVV10's, whose gap is 0.65 eV with the supercell's settings. The chemical potentials are bounded by the crystal's competing phases, calculated in our DFT code with r²SCAN+rVV10 at 0 K. Any lower form of its own formula is ignored.", "p-type limit: −0.24 eV, counted from the valence-band top into the gap, and so inside the band. Only with the Fermi level there would Ge on Cd (2+) cost nothing. By HSE06's edges that is too near the edge to tell whether p-type doping is hindered. This is in the growth that favours p-type doping most, with chemical potentials, counted from the elements at 0 K, of −0.17 eV for Cd, −0.12 eV for Ge, −0.35 eV for Si and −0.12 eV for As, in equilibrium with solid CdSiAs₂ from the Materials Project, solid CdAs from the Materials Project and solid Cd₂GeAs₄ from the Materials Project.", "In that growth, with the Fermi level at the valence-band top, the formation energies, in the order in which the donors would pin it, are 0.49 eV for Ge on Cd (2+), 0.74 eV for Si on Cd (2+), 0.40 eV for As on Si (+), 0.42 eV for As on Ge (+), 1.28 eV for interstitial Cd (2+), 2.05 eV for As on Cd (3+), 2.32 eV for Cd on As (3+), 1.54 eV for As on Cd (2+, spin 1/2), 3.19 eV for interstitial Si (4+), 3.40 eV for interstitial Ge (4+), 2.62 eV for the As vacancy (3+), 2.63 eV for interstitial As (3+), 1.79 eV for Cd on As (2+, spin 1/2), 2.69 eV for interstitial Ge (3+, spin 1/2), 0.97 eV for Ge on Cd (+, spin 1/2), 3.01 eV for interstitial Si (3+, spin 1/2), 2.11 eV for interstitial Ge (2+), 2.17 eV for interstitial As (2+, spin 1/2), 2.28 eV for the As vacancy (2+, spin 1/2), 9.48 eV for the SiAs₄ vacancy (8+), 8.49 eV for the SiAs₄ vacancy (7+, spin 1/2), 2.66 eV for interstitial Si (2+), 1.34 eV for As on Cd (+), 1.35 eV for Si on Cd (+, spin 1/2), 1.47 eV for Cd on As (+), 1.92 eV for the As vacancy (+), 2.22 eV for interstitial Cd (+, spin 1/2), 2.24 eV for interstitial As (+), 2.86 eV for interstitial Ge (+, spin 1/2) and 3.34 eV for interstitial Si (+, spin 1/2). Where a defect costs more at a greater charge, by these energies it never takes that charge with the Fermi level in the gap. Ge on Cd (2+) has 4 As at 2.52 Å, where Cd had 4 As at 2.63 Å.", "n-type limit: −0.16 eV, counted from the conduction-band bottom into the gap, and so inside the band. Only with the Fermi level there would the Cd vacancy (2−) and Cd on Ge (2−) cost nothing. By HSE06's edges that is too near the edge to tell whether n-type doping is hindered. This is in the growth that favours n-type doping most, with chemical potentials, counted from the elements at 0 K, of −0.31 eV for Cd, 0.00 eV for Ge, −0.23 eV for Si and −0.11 eV for As, in equilibrium with elemental Ge and solid CdSiAs₂ from the Materials Project.", "In that growth, with the Fermi level at the conduction-band bottom, the formation energies, in the order in which the acceptors would pin it, are 0.32 eV for the Cd vacancy (2−), 0.32 eV for Cd on Ge (2−), 0.50 eV for Cd on Si (2−), 1.76 eV for the Si vacancy (4−), 1.82 eV for the Ge vacancy (4−), 0.49 eV for Ge on As (−), 1.59 eV for the Si vacancy (3−, spin 1/2), 1.73 eV for the Ge vacancy (3−, spin 1/2), 2.11 eV for the As vacancy (3−), 1.69 eV for the As vacancy (2−, spin 1/2), 0.85 eV for Si on As (−), 0.97 eV for Cd on Ge (−, spin 1/2), 2.93 eV for Cd on As (3−), 0.98 eV for Ge on Si (−, spin 1/2), 2.09 eV for Ge on Si (2−), 1.06 eV for Cd on Si (−, spin 1/2), 2.80 eV for Cd on As (2−, spin 1/2), 1.47 eV for the As vacancy (−), 2.09 eV for Cd on As (−) and 2.74 eV for interstitial As (−). Where a defect costs more at a greater charge, by these energies it never takes that charge with the Fermi level in the gap. For interstitial As (3−) there is only a rough estimate from PBEsol, by which it would pin the Fermi level later. Around the Cd vacancy (2−), its 4 nearest As (at first 2.64 Å away) move about 0.3 Å inwards.", "Cd on As (5+) and Cd on As (4+) are left out, since each doesn't hold that charge here, and takes electrons from the valence band or from distant atoms. Whether a defect holds a charge was tested only in PBEsol or r²SCAN, so a state that is left out might be held with the Fermi level between r²SCAN's band edge and HSE06's. The p-type limit lies beyond r²SCAN's own band edge, so such a state could pin the Fermi level sooner. A hole or an electron in a wide orbital that is made of a band's own states is taken to move with that band's edge from r²SCAN to HSE06. The formation energies above include that change, which is 0.16 eV for the SiAs₄ vacancy (7+, spin 1/2), 0.16 eV for interstitial Si (3+, spin 1/2), 0.33 eV for interstitial Ge (4+), 0.16 eV for interstitial Ge (3+, spin 1/2), 0.33 eV for As on Cd (3+), 0.16 eV for As on Cd (2+, spin 1/2), 0.33 eV for Cd on As (3+), 0.16 eV for Cd on As (2+, spin 1/2), 0.20 eV for Cd on As (2−, spin 1/2), 0.16 eV for Cd on Si (−, spin 1/2), 0.16 eV for Cd on Ge (−, spin 1/2), 0.40 eV for Ge on Si (2−) and 0.20 eV for Ge on Si (−, spin 1/2).", "The remaining notes are on the crystal's structure and ground state.", "At its size, the gap in r²SCAN+rVV10 is typically 20 to 40% too narrow, by our tests, and can be under half the real one."]}, "run_times": {"this_property": ["Our DFT code, r²SCAN single point, 2 runs (8 atoms): 8 s (4×4×4 k-mesh) and 16 s (200 k-points) on 4 vCPUs (AMD EPYC).", "Our DFT code, r²SCAN single point with band energies, 3 runs (8 atoms): from 13 s (128 k-points, bands at 3 k-points) to 30 s (128 k-points, bands at 97 k-points) on 4 vCPUs (AMD EPYC), summing to 56 s.", "Our DFT code, HSE06 single point with band energies (8 atoms, 75 k-points, bands at 2 k-points): 71 s on 16 vCPUs (AMD EPYC).", "Our DFT code, r²SCAN DFPT Γ-point phonons, permittivity and Born charges with their ground state (8 atoms, 200 k-points, further k-points of its own for the field's response): 2.4 min on 16 vCPUs (AMD EPYC).", "pydefect, finite-size charge corrections, 138 runs: 2 to 3 s each on 4 vCPUs, summing to 5.7 min.", "Its runs, timed or not, include those on the perfect crystal, and any on an element, but not those behind its hull of competing phases."]}}